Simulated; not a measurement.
{"formula": "Rh6B3As", "space_group": "P2_1/m", "property": "Bader charges", "method": {"name": "r²SCAN, with Bader's analysis of the density", "program": "our DFT code", "known_error": "In our tests on over 100 crystals, our DFT code's and VASP's mean charges of an element differed by 0.01 e in the median, and by about 0.3 e at most, in perchlorates, where our DFT code's match a calculation with all the electrons."}, "notes": ["Sites are numbered by element in the order of the structure's list, and are given only where an element's atoms differ by 0.05 e or more.", "A Bader charge is not an oxidation state: in a salt it's usually smaller, and in an alloy it also counts how the atoms share the space.", "Our own script averages the atoms' charges, and gives any maximum of the density on a bond between two like atoms of a non-metal or metalloid to those atoms.", "Electrons between the atoms, as in an electride, count as an atom's unless the density has a maximum there."], "values": {"mean_charges_e": {"Rh": -0.09, "B": 0.14, "As": 0.11}, "charges_of_unlike_sites_e": {"Rh1": -0.11, "Rh2": -0.1, "Rh3": -0.04, "Rh4": -0.04, "Rh5": -0.14, "Rh6": -0.09}, "mean_basin_volumes_Å3": {"Rh": 14.7, "B": 6.7, "As": 14.2}}, "structure": {"cell": {"a": 8.673, "b": 3.289, "c": 9.072, "beta": 108.83}, "sites": [["Rh", "2e", 0.0538, 0.25, 0.3976], ["Rh", "2e", 0.105, 0.25, 0.9494], ["Rh", "2e", 0.2704, 0.25, 0.7028], ["Rh", "2e", 0.4448, 0.25, 0.1418], ["Rh", "2e", 0.5948, 0.25, 0.4568], ["Rh", "2e", 0.7828, 0.25, 0.7539], ["B", "2e", 0.0661, 0.25, 0.1691], ["B", "2e", 0.5197, 0.25, 0.6789], ["B", "2e", 0.8368, 0.25, 0.4619], ["As", "2e", 0.7009, 0.25, 0.0801]], "relaxed_in": "r²SCAN", "starting_structure": "a calculated one from the Alexandria database"}, "ground_state": {"method": "r²SCAN", "program": "our DFT code", "energy_above_hull_meV_per_atom": 73, "magnetic_order": "none"}, "run_times": {"this_property": ["Our DFT code, r²SCAN single point with Bader charges (20 atoms, 390 k-points): 1.7 min on 16 vCPUs (Intel Xeon)."]}}